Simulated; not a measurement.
{"material": "amorphous Si₇₆Al₂₄ oxynitride with 16% N", "family": "silicate glasses and oxynitrides", "design": {"base": "Si", "second": "Al", "second_percent": 24, "third": null, "third_percent": 0, "fourth": null, "fourth_percent": 0, "nitrogen": 16}, "nominal_atomic_percent": {"Al": 8.76, "N": 10.16, "O": 53.35, "Si": 27.73}, "method": "One cell of this glass, which learned potentials quenched from the melt and DFT then relaxed. One cell's values scatter about the glass's. Springs kept the hot anions from pairing. So fast a quench leaves more disorder than a real glass has, and the composition may really crystallise or unmix. VASP then calculated the cells in r²SCAN+rVV10 at one k-point, without spin. A learned potential proposes how the ions follow a strain or a field, and directions in which it slides are pinned. That can leave one cell's modulus a fifth too high. The moduli are Voigt's averages, an upper bound. Neighbours are counted within 1.32 times the cation's usual distance to its three nearest anions, and their means are over the cations. The mean bond length averages each kind of bond's median. The formation energy is from the elements' crystals and molecules, with no correction. The electrons' responses are plain r²SCAN's. The spectrum is of independent electrons on a finer mesh, with the empty bands raised by HSE06's shift. Tauc's line is fitted where α is 30,000 to 200,000 per cm, and no gap is given where it ends well below the cells' lowest transitions. The index is at 633 nm, from ε∞ in a finite field, with that spectrum's dispersion.", "check_against_measurements": {"summary": "Against measurements on dense films and bulk glasses of oxides and oxynitrides, this method's mean error, and its root-mean-square error in a change, were: density 1% low and 5% (45 cases); Young's modulus 18% low and 21% (29 cases); index 1% high and 3% (34 cases); dielectric constant κ 3% low and 37% (76 cases); Tauc gap 13% low and 23% (31 cases, and 1 with no value). Over amorphous materials of all sorts, they were 1% high and 2% for 50 bond lengths, and 1% high and 13% for 53 coordination numbers. No formation energy or thermal conductivity was compared.", "properties": {"density": {"bar": "met", "least_change_taken_as_resolved": "12%"}, "Young's modulus": {"bar": "missed, with an error in a change of 21% (23% among films), against a bar of 11% and 64% for predicting no change", "least_change_taken_as_resolved": "26%"}, "refractive index": {"bar": "missed, with an error in a change of 4.1% among films, against a bar of 3.5% and 19% for predicting no change", "least_change_taken_as_resolved": "7%"}, "dielectric constant κ": {"bar": "missed, with an error in a change of 37% (45% among films), against a bar of 15% and 90% for predicting no change", "least_change_taken_as_resolved": "45%"}, "Tauc gap": {"bar": "missed, with an error in a change of 23%, against a bar of 9% and 39% for predicting no change", "least_change_taken_as_resolved": "26%"}, "mean bond length": {"bar": "missed, with an error in a change of 2.7% among films, against a bar of 2% and 22% for predicting no change", "least_change_taken_as_resolved": "4%"}, "mean coordination number": {"bar": "missed, with an error in a change of 13% (15% among films), against a bar of 10% and 69% for predicting no change", "least_change_taken_as_resolved": "17%"}}}, "atoms_in_the_cell": {"Al": 8, "N": 10, "O": 53, "Si": 28}, "density_g_per_cm3": 2.694, "youngs_modulus_gpa": 118.85, "mean_coordination": 4.056, "mean_bond_length_angstrom": 1.674, "formation_energy_ev_per_atom": -2.669, "bulk_modulus_gpa": 82.613, "shear_modulus_gpa": 47.154, "failures": [], "structure_from_the_learned_potential": {"cubic_cell_side_angstrom": 10.733, "positions_angstrom": {"Al": [[0.007, 8.71, 5.682], [6.62, 4.413, 8.387], [10.684, 0.213, 0.347], [2.318, 2.063, 9.896], [0.645, 4.95, 0.448], [2.581, 6.397, 2.598], [4.457, 8.427, 0.813], [5.297, 0.018, 4.914]], "N": [[7.736, 9.365, 8.871], [6.13, 9.531, 1.038], [10.28, 1.433, 6.703], [10.148, 10.731, 9.344], [1.794, 8.794, 6.082], [2.497, 4.856, 3.619], [6.001, 9.538, 6.541], [3.864, 7.905, 7.833], [5.423, 7.765, 10.104], [8.205, 8.099, 0.468]], "O": [[3.973, 0.25, 1.646], [0.491, 3.822, 2.082], [8.668, 3.003, 5.533], [4.003, 1.923, 9.995], [9.729, 9.247, 7.034], [4.239, 7.347, 2.335], [2.476, 2.208, 2.666], [8.175, 4.937, 9.002], [1.168, 3.714, 6.797], [1.671, 0.948, 0.439], [6.264, 3.266, 9.649], [5.059, 5.524, 3.858], [6.461, 3.61, 6.884], [0.106, 4.838, 9.058], [3.682, 10.185, 4.698], [3.607, 5.783, 9.572], [8.361, 5.304, 4.493], [7.646, 6.986, 6.343], [1.467, 7.682, 2.794], [4.158, 3.777, 5.561], [0.666, 2.868, 4.46], [8.371, 0.699, 4.692], [8.673, 3.315, 2.804], [10.09, 8.019, 9.338], [2.739, 8.745, 0.699], [7.876, 8.936, 4.779], [7.743, 0.883, 7.269], [9.702, 3.969, 0.334], [10.1, 7.196, 5.141], [8.463, 9.759, 2.525], [4.501, 4.008, 0.706], [10.521, 6.464, 0.697], [6.462, 3.346, 4.261], [5.447, 10.368, 8.764], [3.408, 10.51, 7.287], [5.997, 0.139, 3.321], [5.532, 7.84, 4.774], [1.268, 1.774, 8.612], [9.781, 5.301, 6.785], [2.298, 5.692, 1.008], [0.075, 9.124, 0.901], [3.307, 6.412, 5.609], [5.733, 5.874, 8.125], [5.998, 1.707, 1.04], [6.841, 7.378, 2.642], [1.495, 6.36, 7.398], [9.936, 1.472, 1.319], [10.382, 9.812, 4.377], [9.443, 2.546, 8.949], [1.924, 1.075, 5.757], [5.395, 1.476, 5.783], [1.61, 10.339, 2.53], [2.007, 3.758, 10.443]], "Si": [[10.458, 1.379, 8.402], [8.985, 6.222, 5.692], [0.867, 2.281, 5.984], [5.239, 2.688, 10.683], [0.513, 5.075, 7.428], [7.459, 8.682, 1.876], [9.393, 4.067, 9.415], [8.716, 1.484, 6.065], [1.536, 8.894, 1.78], [2.49, 0.797, 1.9], [3.74, 5.096, 4.765], [8.02, 3.744, 4.253], [8.847, 10.015, 4.091], [5.468, 7.0, 3.41], [6.845, 10.398, 7.841], [6.807, 8.22, 5.711], [4.713, 6.793, 8.881], [2.581, 7.404, 6.705], [6.875, 8.691, 10.205], [9.864, 7.803, 0.181], [1.615, 3.458, 3.295], [9.774, 3.003, 1.702], [5.597, 0.331, 1.794], [3.27, 4.785, 0.036], [4.551, 9.477, 7.677], [5.632, 3.042, 5.665], [2.595, 10.324, 5.876], [9.481, 9.338, 8.592]]}}, "structure_relaxed_by_dft": {"cubic_cell_side_angstrom": 10.705, "positions_angstrom": {"Al": [[0.004, 8.692, 5.656], [6.607, 4.417, 8.356], [10.655, 0.206, 0.351], [2.32, 2.046, 9.865], [0.645, 4.927, 0.432], [2.57, 6.382, 2.597], [4.445, 8.404, 0.815], [5.289, 0.006, 4.9]], "N": [[7.718, 9.327, 8.843], [6.124, 9.499, 1.031], [10.249, 1.426, 6.682], [10.119, 10.695, 9.322], [1.785, 8.778, 6.063], [2.482, 4.845, 3.622], [5.982, 9.514, 6.531], [3.842, 7.895, 7.822], [5.404, 7.734, 10.077], [8.191, 8.065, 0.466]], "O": [[3.972, 0.254, 1.642], [0.492, 3.805, 2.064], [8.647, 3.012, 5.516], [4.005, 1.914, 9.967], [9.7, 9.221, 7.004], [4.231, 7.324, 2.334], [2.482, 2.207, 2.672], [8.153, 4.953, 8.975], [1.177, 3.711, 6.772], [1.665, 0.948, 0.442], [6.259, 3.272, 9.62], [5.049, 5.499, 3.861], [6.455, 3.601, 6.862], [0.111, 4.825, 9.042], [3.676, 10.15, 4.667], [3.592, 5.745, 9.532], [8.309, 5.306, 4.477], [7.633, 6.976, 6.34], [1.455, 7.662, 2.811], [4.133, 3.761, 5.573], [0.639, 2.86, 4.44], [8.336, 0.714, 4.677], [8.636, 3.316, 2.791], [10.074, 7.981, 9.306], [2.729, 8.717, 0.704], [7.854, 8.926, 4.766], [7.713, 0.892, 7.259], [9.664, 3.958, 0.331], [10.077, 7.178, 5.107], [8.457, 9.737, 2.51], [4.499, 3.992, 0.722], [10.509, 6.437, 0.705], [6.427, 3.324, 4.246], [5.432, 10.357, 8.75], [3.402, 10.5, 7.252], [5.997, 0.118, 3.314], [5.514, 7.823, 4.768], [1.271, 1.767, 8.578], [9.755, 5.287, 6.763], [2.299, 5.671, 1.011], [0.074, 9.096, 0.901], [3.301, 6.402, 5.601], [5.708, 5.864, 8.079], [6.01, 1.695, 1.028], [6.834, 7.356, 2.647], [1.488, 6.354, 7.386], [9.902, 1.459, 1.32], [10.361, 9.805, 4.36], [9.416, 2.544, 8.918], [1.919, 1.078, 5.718], [5.376, 1.458, 5.775], [1.603, 10.316, 2.538], [2.005, 3.734, 10.418]], "Si": [[10.432, 1.367, 8.378], [8.96, 6.21, 5.673], [0.86, 2.277, 5.965], [5.24, 2.682, 10.657], [0.515, 5.065, 7.413], [7.451, 8.653, 1.874], [9.36, 4.063, 9.389], [8.686, 1.495, 6.053], [1.526, 8.868, 1.787], [2.487, 0.797, 1.901], [3.723, 5.078, 4.766], [7.982, 3.74, 4.236], [8.824, 10.007, 4.076], [5.458, 6.973, 3.408], [6.831, 10.371, 7.83], [6.79, 8.204, 5.701], [4.689, 6.773, 8.855], [2.568, 7.398, 6.691], [6.861, 8.645, 10.172], [9.848, 7.769, 0.179], [1.604, 3.452, 3.288], [9.74, 2.994, 1.695], [5.598, 0.322, 1.786], [3.266, 4.763, 0.04], [4.529, 9.463, 7.668], [5.607, 3.026, 5.658], [2.583, 10.298, 5.842], [9.463, 9.304, 8.567]]}}, "run_times": ["melt and quench on the learned potential PET-MAD-S 1.6 (with VASP's single points, to correct its pressure), 6 runs (99 to 101 atoms): 5,389 to 7,371 s each on 4 vCPUs (AMD EPYC).", "r²SCAN+rVV10 relaxation in VASP, 6 runs (99 to 101 atoms): 190 to 765 s each on 16 vCPUs (AMD EPYC, Intel Xeon).", "r²SCAN response to a field in VASP, 4 runs (99 to 101 atoms): 608 to 1,427 s each on 16 vCPUs (AMD EPYC, Intel Xeon).", "r²SCAN+rVV10 force constants in VASP, 4 runs (99 to 101 atoms): 419 to 649 s each on 16 vCPUs (AMD EPYC, Intel Xeon).", "r²SCAN+rVV10 elastic constants in VASP, 6 runs (99 to 101 atoms): 600 to 1,413 s each on 16 vCPUs (AMD EPYC, Intel Xeon).", "HSE06 levels in VASP, 4 runs (99 to 101 atoms): 103 to 144 s each on 16 vCPUs (AMD EPYC).", "r²SCAN optical spectrum in VASP, 4 runs (99 to 101 atoms): 319 to 621 s each on 16 vCPUs (AMD EPYC).", "r²SCAN response to a field in VASP (again, by damped steps, as the Born charges had missed their sum rule) (99 atoms): 1,899 s on 16 vCPUs (AMD EPYC)."]}